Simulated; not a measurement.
{"formula": "Sn2SCl2", "space_group": "P2_1/m", "property": "Bader charges", "method": {"name": "r²SCAN+rVV10, with Bader's analysis of the density", "program": "our DFT code", "known_error": "In our tests on over 100 crystals, our DFT code's and VASP's mean charges of an element differed by 0.01 e in the median, and by about 0.3 e at most, in perchlorates, where our DFT code's match a calculation with all the electrons."}, "notes": ["Sites are numbered by element in the order of the structure's list, and are given only where an element's atoms differ by 0.05 e or more.", "A Bader charge is not an oxidation state: in a salt it's usually smaller, and in an alloy it also counts how the atoms share the space.", "Our own script averages the atoms' charges, and gives any maximum of the density on a bond between two like atoms of a non-metal or metalloid to those atoms.", "The values leave out spin–orbit coupling.", "The remaining notes are on the crystal's structure and ground state.", "The gap in r²SCAN+rVV10 is typically 20 to 30% too narrow, by our tests."], "caution": "The crystal's structure or ground state is in some doubt; see the notes after the results.", "structure": {"cell": {"a": 5.203, "b": 3.923, "c": 14.764, "beta": 113.92}, "sites": [["Sn", "2e", 0.2293, 0.25, 0.1127], ["Sn", "2e", 0.2062, 0.25, 0.6448], ["S", "2e", 0.1349, 0.25, 0.9247], ["Cl", "2e", 0.7365, 0.25, 0.4876], ["Cl", "2e", 1.0708, 0.25, 0.3046]], "relaxed_in": "r²SCAN+rVV10", "starting_structure": "a calculated one from the Alexandria database"}, "values": {"mean_charges_e": {"Sn": 1.14, "S": -0.97, "Cl": -0.66}, "charges_of_unlike_sites_e": {"Sn1": 1.0, "Sn2": 1.28}, "mean_basin_volumes_Å3": {"Sn": 26.5, "S": 31.1, "Cl": 26.8}}, "ground_state": {"method": "r²SCAN+rVV10", "program": "our DFT code", "energy_above_hull_meV_per_atom": 80, "magnetic_order": "none"}, "notes_on_the_results": {"notes": ["The remaining notes are on the crystal's structure and ground state.", "The crystal's relaxation moved far from the starting structure."]}, "run_times": {"this_property": ["Our DFT code, r²SCAN+rVV10 single point with Bader charges (10 atoms, 140 k-points): 7 s on 16 vCPUs (Intel Xeon)."]}}